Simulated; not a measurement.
{"formula": "Tl6SCl4", "space_group": "P4/mnc", "property": "surface energy and band edges", "of": {"face": "(1 0 0)", "termination": "Tl (out of TlCl2), with 2 Cl (out of TlCl2) at 1.37 Å and Tl at 1.71 Å beneath it as cut"}, "method": {"name": "r²SCAN+rVV10 on a slab, with HSE06 for the band edges that are marked so", "program": "dft", "known_error": "In our tests on ten faces, ionisation energies were on average 0.4 eV off in HSE06 and 0.8 in r²SCAN, and up to 1.1 and 1.7 too low (MgO), and seven faces' affinities 0.3 and 0.4 eV off on average, and up to 0.9 and 1.2; the surface energy is untested."}, "notes": ["The cut isn't flat, but goes round some atoms.", "The slab is bare and stoichiometric. A learned potential (PET-OMat) chose its cut and starting positions, from which r²SCAN+rVV10 relaxed it, with its middle held. A reconstruction may have been missed.", "The remaining notes are on the crystal's structure and ground state.", "Without spin–orbit coupling, the gap in r²SCAN+rVV10 of a halide of Tl or Pb is typically about 10% too narrow.", "With spin–orbit coupling a gap in r²SCAN+rVV10 is usually too narrow, so it needn't be nearer the real one than the gap without."], "structure": {"cell": {"a": 8.311, "c": 9.167}, "sites": [["Tl", "4e", 0, 0, 0.3069], ["Tl", "8h", 0.1223, 0.328, 0], ["S", "2a", 0, 0, 0], ["Cl", "8g", 0.1635, 0.6635, 0.25]], "relaxed_in": "r²SCAN+rVV10", "starting_structure": "a calculated one from the Materials Project", "slab": {"atoms": 66, "thickness_A": 24.9, "surface_cell": {"a": 8.31, "b": 9.17, "gamma": 90.0}}}, "values": {"surface_energy_J_per_m2": 0.33, "ionisation_energy_eV": 4.7, "electron_affinity_eV": 2.93, "ionisation_energy_hse06_eV": 4.8, "electron_affinity_hse06_eV": 2.71, "gap_at_face_eV": 1.77, "tensile_surface_stress_averaged_over_directions_N_per_m": -0.3, "outer_atoms_move_out_from_slab_middle_A": {"Tl": -0.21}}, "ground_state": {"method": "r²SCAN+rVV10", "program": "dft", "energy_above_hull_meV_per_atom": 0, "magnetic_order": "none"}, "notes_on_the_results": {"notes": ["The cut breaks 21.0 Tl–Cl (3.15 to 3.63 Å) bonds per nm², besides 2.6 Tl–Tl (3.51 Å) contacts, for the two new faces together.", "The values leave out spin–orbit coupling, which takes the crystal's gap from 1.77 to 1.56 eV, and can move both band edges.", "Another cut of this face gives 0.32 J/m²."]}, "run_times": {"this_property": ["The learned potential PET-OMat, first guess at the structure, which DFT may not use (22 atoms): 9 s on 4 vCPUs (AMD EPYC).", "The learned potential PET-OMat, screening and relaxations of candidate slabs, 3 runs (at most 128 atoms): from 49 s (1 face) to 7.6 min (13 faces) on 16 vCPUs (AMD EPYC), summing to 9.9 min.", "r²SCAN+rVV10 relaxation in a fixed cell, 8 runs (cell with vacuum): from 29 s (44 atoms, 4 k-points, 6 steps) to 67 s (44 atoms, 4 k-points, 11 steps) on 16 vCPUs (AMD EPYC), summing to 6.2 min.", "r²SCAN+rVV10 single point, 12 runs: from 10 s (44 atoms, 18 k-points) to 3.0 min (132 atoms, 6 k-points, cell with vacuum) on 16 vCPUs (AMD EPYC), summing to 7.7 min.", "r²SCAN+rVV10 single point, 3 runs: from 8 s (22 atoms, 3×3×3 k-mesh) to 23 s (44 atoms, 2 k-points, cell with vacuum) on 4 vCPUs (AMD EPYC), summing to 41 s.", "r²SCAN+rVV10 single point with band energies, 4 runs (cell with vacuum): from 74 s (66 atoms, 6 k-points, bands at 14 k-points) to 3.5 min (132 atoms, 6 k-points, bands at 10 k-points) on 16 vCPUs (AMD EPYC), summing to 7.6 min.", "r²SCAN+rVV10 single point with band energies (22 atoms, 3×3×3 k-mesh, bands at 1 k-point): 13 s on 4 vCPUs (AMD EPYC).", "HSE06 single point, 5 runs: from 24 s (22 atoms, 3×3×3 k-mesh) to 3.6 min (88 atoms, 2 k-points, cell with vacuum) on 16 vCPUs (AMD EPYC), summing to 8.6 min.", "Together these used 11 vCPU-hours.", "These runs were for 4 cuts of its faces together."]}}